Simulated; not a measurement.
{"formula": "Y2MnHfO6", "space_group": "P2_1/c", "property": "electric field gradients and quadrupole couplings", "method": {"name": "r²SCAN+U (U = 1.7 eV on Mn)", "program": "dft", "known_error": "In our tests on 74 crystals, none a known magnet or with a U, 83 quadrupole couplings lay typically 10% from the measured ones, but small ones can be far off, and in four salts with nearly degenerate d orbitals Fe's Mössbauer splittings were mostly 1.6 to 3 times too large."}, "notes": ["The gradients are for atoms at rest. Vzz is the tensor's principal value of largest size. A coupling is the size of eQVzz/h, for the isotope's tabulated quadrupole moment Q (Stone, IAEA, INDC(NDS)-0833, 2021). A site's number counts its element's sites in the structure's order.", "Spin–orbit coupling is left out, which can move the gradients at and beside Hf. In our tests it moved some heavy elements' by next to nothing, and Bi's in Bi₂Se₃ by over half.", "The gradients are those of the magnetic state, whose order, uneven filling of the orbitals or slight distortion can give a site a gradient or an asymmetry that the structure's symmetry forbids. Where it makes a site's atoms differ, the largest is given. An NQR line leaves out the hyperfine field of that order, which would split it.", "The remaining notes are on the crystal's structure and ground state.", "In our tests on oxides of divalent Mn or Ni, the gap in r²SCAN with a U was mostly too narrow, by up to 1.8 eV.", "r²SCAN+U can choose the wrong magnetic order, or give one to a crystal that really has none."], "caution": "Some of these results are doubtful; see the notes after them.", "structure": {"cell": {"a": 5.441, "b": 5.735, "c": 9.631, "beta": 122.97}, "sites": [["Y", "4e", 0.2187, 0.0626, 0.7432], ["Mn", "2a", 0, 0, 0], ["Hf", "2d", 0.5, 0, 0.5], ["O", "4e", 0.1319, 0.1892, 0.437], ["O", "4e", 0.2322, 0.7045, 0.4182], ["O", "4e", 0.4014, 0.0675, 0.2616]], "relaxed_in": "r²SCAN+U (U = 1.7 eV on Mn)", "starting_structure": "a calculated one from the Open Quantum Materials Database"}, "values": {"sites": {"Y": {"Vzz_1e21_V_per_m2": -9.76, "asymmetry": 0.99}, "Mn": {"Vzz_1e21_V_per_m2": 4.4, "asymmetry": 0.29, "Vzz_axis": "at 85° to its shortest bond (to O)", "isotope": "55Mn", "quadrupole_coupling_size_MHz": 35.1, "highest_NQR_line_MHz": 10.4}, "Hf": {"Vzz_1e21_V_per_m2": -9.65, "asymmetry": 0.77, "isotope": "177Hf", "quadrupole_coupling_size_MHz": 786, "highest_NQR_line_MHz": 158}, "O1": {"Vzz_1e21_V_per_m2": -2.13, "asymmetry": 0.65, "isotope": "17O", "quadrupole_coupling_size_MHz": 1.32, "highest_NQR_line_MHz": 0.369}, "O2": {"Vzz_1e21_V_per_m2": -1.85, "asymmetry": 0.25, "isotope": "17O", "quadrupole_coupling_size_MHz": 1.14, "highest_NQR_line_MHz": 0.339}, "O3": {"Vzz_1e21_V_per_m2": -1.52, "asymmetry": 0.92, "isotope": "17O", "quadrupole_coupling_size_MHz": 0.942, "highest_NQR_line_MHz": 0.253}}}, "ground_state": {"method": "r²SCAN+U", "program": "dft", "energy_above_hull_meV_per_atom": 42, "magnetic_order": "antiferromagnetic"}, "notes_on_the_results": {"notes": ["By Löwdin's projections, Mn's d orbitals hold 5.23 electrons, and dxy + dx²−y² − (dxz + dyz)/2 − dz² is +0.02, with z along the axis of Vzz. These counts move charge from anions to cations, so they compare only between sites with like neighbours, and to about 0.03 electron. A positive imbalance makes Vzz more positive, but uneven p orbitals, which aren't counted, often outweigh it.", "Where the asymmetry is near 1, Vzz's sign and axis say little."]}, "run_times": {"this_property": ["r²SCAN+U single point with electric field gradients (40 atoms, 80 k-points, spin-polarised): 87 s on 16 vCPUs (AMD EPYC).", "r²SCAN+U single point (40 atoms, 80 k-points, spin-polarised): 2.1 min on 16 vCPUs (AMD EPYC).", "Together these used 56 vCPU-minutes."]}}